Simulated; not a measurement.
{"formula": "MgMnMo2N4", "space_group": "P2/c", "property": "lattice thermal conductivity", "of": {"temperature_K": 300}, "method": {"name": "the phonons' Boltzmann equation with three-phonon, four-phonon and isotope scattering but none by spins, and wave-like tunnelling between branches, on forces from r²SCAN", "program": "The DFT code, phono3py 4.13 and FourPhonon 1.3, with our own scripts for the force constants", "known_error": "In our test of r²SCAN near 300 K on 44 crystals that are bonded in three dimensions, it lay typically 13% above single crystals' measured values and 50% above polycrystals', and one in ten was off by a factor of 2. None of those was a metal or a magnet, or held hydrogen."}, "notes": ["The conductivity is a mean over directions, for the perfect lattice as it is at 0 K, whether or not that survives to this temperature.", "The force constants were fitted to the forces in 46 randomly displaced supercells, with Born charges found by perturbation theory with PBEsol+U, on the crystal as relaxed in that, with a U of 3.9 eV on Mn and 4.38 eV on Mo.", "The forces are those of the antiferromagnetic state that was calculated, at 0 K. Heat that the spins carry is left out, and so is their scattering of phonons. That scattering would lower the lattice's part, above all where the spins are disordered. In our test at 300 K, MnF₂, MnO and MnTe, and NiO and Fe₂O₃ with a U, came out at 0.7 to 1.4 times their measured conductivities, but Cr₂O₃ at 3.4 times.", "The strongest bonds set the cubic forces' share, which says little of a loosely held atom.", "The carriers' medians are weighted by the heat that each mode carries, and that of the free path needn't be the product of the other two. These medians follow whichever modes still carry the heat, so more scattering can raise them.", "The carriers' speed along a direction is only its part that way, and the figures that name no direction are of the mean.", "Branches are counted from the lowest at each wavevector.", "The phonons' mesh has 405 wavevectors, and a listed mode's share of the heat is that of all its equivalent wavevectors together. The modes nearest Γ also stand for the longer waves that the mesh misses, so their shares, and those of the lowest frequencies, depend on the mesh.", "Tunnelling between branches is in the conductivity, and is left out of the shares of the heat and of the medians.", "The grains' walls are taken to scatter every phonon. The values by axis within one grain include tunnelling.", "The crystal is taken as perfectly ordered, and any mixing of its elements on one kind of site, as in a solid solution, would usually lower the conductivity, and greatly if their masses differ widely.", "An element's sites are numbered in the order in which the structure lists them.", "The heat capacity and the diffusivity too are the vibrations' alone.", "Wavevectors q are in the reciprocal axes of the conventional cell.", "The remaining notes are on the crystal's structure and ground state.", "r²SCAN can choose the wrong magnetic order, or give one to a crystal that really has none."], "caution": "The crystal's structure or ground state is in some doubt; see the notes after the results.", "values": {"conductivity_W_per_m_K": 27, "conductivity_by_axis_W_per_m_K": {"a": 10, "b": 36, "c": 34}, "isotopically_pure_conductivity_W_per_m_K": 30, "conductivity_in_100_nm_grains_W_per_m_K": 19, "conductivity_by_axis_within_one_100_nm_grain_W_per_m_K": {"a": 6.7, "b": 26, "c": 24}, "frequency_below_which_heat_is_carried_in_100_nm_grains_cm-1": {"50%": 195, "90%": 313}, "percent_of_heat_by_the_lowest_three_branches_in_100_nm_grains": 21, "lattice_thermal_diffusivity_mm2_per_s": 9.0, "isochoric_heat_capacity_MJ_per_m3_K": 2.97, "heat_carriers": {"median_free_path_nm": 31, "median_speed_km_per_s": 4.1, "median_lifetime_ps": 7.2, "percent_of_heat_capacity_that_carries_half_the_heat": 4.4}, "heat_carriers_along_the_best_direction": {"median_speed_km_per_s": 3.3, "median_lifetime_ps": 7.0, "percent_of_heat_capacity_that_carries_half_the_heat": 3.2}, "heat_carriers_along_the_worst_direction": {"median_speed_km_per_s": 3.8, "median_lifetime_ps": 8.8, "percent_of_heat_capacity_that_carries_half_the_heat": 0.46}, "frequency_below_which_heat_is_carried_cm-1": {"50%": 173, "90%": 291}, "percent_of_heat_by_frequency_cm-1": {"0 to 50": 5, "50 to 100": 18, "100 to 150": 15, "150 to 200": 22, "200 to 250": 21, "250 to 300": 11, "300 to 350": 4, "over 350": 4}, "percent_of_heat_by_branch": {"1": 4, "2": 14, "3": 10, "4": 5, "5": 9, "6": 4, "7 to 48": 54}, "modes_that_carry_the_most_heat": [{"branch": 3, "at": "q = (0, 0, 1/9)", "equivalent_wavevectors": 2, "frequency_cm-1": 64, "speed_km_per_s": 8.2, "lifetime_ps": 39, "percent_of_heat": 2.1}, {"branch": 3, "at": "q = (0, 1/15, 0)", "equivalent_wavevectors": 2, "frequency_cm-1": 66, "speed_km_per_s": 8.1, "lifetime_ps": 34, "percent_of_heat": 1.9}, {"branch": 2, "at": "q = (0, 0, 1/9)", "equivalent_wavevectors": 2, "frequency_cm-1": 38, "speed_km_per_s": 5.0, "lifetime_ps": 87, "percent_of_heat": 1.8}, {"branch": 2, "at": "q = (0, 1/15, 0)", "equivalent_wavevectors": 2, "frequency_cm-1": 40, "speed_km_per_s": 5.1, "lifetime_ps": 74, "percent_of_heat": 1.6}, {"branch": 5, "at": "q = (1/3, 0, 0)", "equivalent_wavevectors": 2, "frequency_cm-1": 92, "speed_km_per_s": 8.7, "lifetime_ps": 16, "percent_of_heat": 1.5}, {"branch": 2, "at": "q = (1/3, 1/15, 0)", "equivalent_wavevectors": 4, "frequency_cm-1": 69, "speed_km_per_s": 5.6, "lifetime_ps": 18, "percent_of_heat": 1.1}, {"branch": 3, "at": "q = (0, 1/15, 1/9)", "equivalent_wavevectors": 4, "frequency_cm-1": 89, "speed_km_per_s": 7.1, "lifetime_ps": 13, "percent_of_heat": 1.0}, {"branch": 2, "at": "q = (0, 1/15, 1/9)", "equivalent_wavevectors": 4, "frequency_cm-1": 54, "speed_km_per_s": 4.7, "lifetime_ps": 28, "percent_of_heat": 0.9}], "heat_capacity_weighted_anharmonic_linewidth_percent_of_frequency": 0.56, "cubic_forces_at_classical_thermal_displacements_percent_of_harmonic": 10, "four_phonon_percent_of_heat_carrying_phonons_scattering": 11, "tunnelling_percent_of_conductivity": 1}, "structure": {"cell": {"a": 10.93, "b": 2.896, "c": 5.026, "beta": 90.03}, "sites": [["Mg", "2e", 0, 0.2499, 0.25], ["Mn", "2f", 0.5, 0.2094, 0.25], ["Mo", "4g", 0.248, 0.2503, 0.2504], ["N", "4g", 0.1283, 0.25, 0.5834], ["N", "4g", 0.3668, 0.2522, 0.5836]], "relaxed_in": "r²SCAN", "starting_structure": "a calculated one from the Open Quantum Materials Database"}, "ground_state": {"method": "r²SCAN", "program": "dft", "energy_above_hull_meV_per_atom": 51, "magnetic_order": "antiferromagnetic"}, "notes_on_the_results": {"notes": ["The conductivity would be 16% higher without four-phonon scattering, and 9% lower in the relaxation-time approximation.", "Our own correction for the longest sound waves, which phono3py's mesh samples poorly, gives 7% of the conductivity.", "By the fitted force constants, the lowest optical mode at Γ is 88 cm⁻¹, moving the atoms mostly along b, with 82% of its kinetic energy on Mo and 17% on N; and the lowest mode of the waves that double the cell, at q = (1/2, 0, 0), is 46 cm⁻¹, moving the atoms mostly along b, with 70% of its kinetic energy on Mo, 19% on N (11% on N1) and 10% on Mg. A mode can be low because its atoms are heavy, so these shares needn't show which atom is held most loosely.", "A separate calculation of its harmonic spectrum, by frozen waves, found no imaginary mode at its own wavevectors.", "The remaining notes are on the crystal's structure and ground state.", "The crystal's relaxation began in space group P-3m1 with 8 atoms in the primitive cell, and didn't keep that symmetry.", "A non-collinear magnetic order, of which none was calculated, is likely to be lower.", "Without a U, the gap in r²SCAN of a compound with moments on an open d shell can be several times too narrow."]}, "run_times": {"this_property": ["Drawing of randomly displaced supercells: 2 s on 4 vCPUs (AMD EPYC).", "r²SCAN single point, 50 runs (spin-polarised): from 47 s (128 atoms, 8 k-points) to 7.8 min (160 atoms, 16 k-points) on 16 vCPUs, summing to 1.7 h.", "PBEsol+U single point (32 atoms, 35 k-points, spin-polarised): 27 s on 4 vCPUs (Intel Xeon).", "PBEsol+U single point, 2 runs (32 atoms, spin-polarised): 26 s (120 k-points) and 38 s (160 k-points) on 16 vCPUs (Intel Xeon).", "PBEsol+U relaxation (32 atoms, 60 k-points, spin-polarised, 6 steps): 38 s on 16 vCPUs (Intel Xeon).", "PBEsol+U single point with band energies, 3 runs (32 atoms, 120 k-points, spin-polarised): from 39 s (bands at 35 k-points) to 79 s (bands at 44 k-points) on 16 vCPUs (Intel Xeon), summing to 2.9 min.", "PBEsol+U DFPT permittivity and Born charges with their ground state (32 atoms, 72 k-points, further k-points of its own for the field's response, spin-polarised): 5.7 min on 16 vCPUs (Intel Xeon).", "phono3py and FourPhonon, phonon Boltzmann transport with three-phonon scattering and randomly sampled four-phonon processes, after a fit of force constants to given forces (16 atoms, 405 three-phonon q-points): 5.2 min on 16 vCPUs (AMD EPYC).", "Together these used 31 vCPU-hours."]}}